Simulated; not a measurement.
{"formula": "CaB4Se7", "space_group": "Pmn2_1", "property": "spin–orbit splittings at the band edges", "method": {"name": "r²SCAN with spin–orbit coupling", "program": "dft", "known_error": "In our tests on 11 semiconductors with no atom heavier than tellurium, r²SCAN's split-off energies were typically 5% under the measured ones (in Carrier and Wei, arXiv:cond-mat/0403409), while its gaps are usually too narrow, and its spin splittings have had only one test against measurement (Sakano et al., arXiv:1205.3005)."}, "notes": ["The bands, and so the gap, were made self-consistent with spin–orbit coupling, with no atom moved.", "Coordinates of k are in the reciprocal axes of the conventional cell.", "The remaining notes are on the crystal's structure and ground state.", "The gap in r²SCAN is typically 20 to 30% too narrow, by our tests."], "caution": "The crystal's structure or ground state is in some doubt; see the notes after the results.", "structure": {"cell": {"a": 14.023, "b": 5.832, "c": 5.645}, "sites": [["Ca", "2a", 0, 0.1398, 0], ["B", "4b", 0.1236, 0.6678, 0.314], ["B", "4b", 0.2481, 0.1718, 0.3305], ["Se", "2a", 0, 0.8234, 0.4359], ["Se", "4b", 0.1235, 0.7125, -0.0484], ["Se", "4b", 0.1229, 0.3299, 0.414], ["Se", "4b", 0.2434, 0.8333, 0.4508]], "relaxed_in": "r²SCAN", "starting_structure": "a guess, made by putting other elements into a known structure and scaling its cell"}, "values": {"r²SCAN_gap_without_the_coupling_eV": 2.63, "r²SCAN_gap_with_the_coupling_eV": 2.53, "valence_top_at": "Γ", "conduction_bottom_at": "near k = (0, 0.17, 0)", "valence_spin_splitting_meV": 0, "valence_spin_splitting_coefficient_α_eV_Å": "under 0.05", "conduction_spin_splitting_meV": 8}, "ground_state": {"method": "r²SCAN", "program": "dft", "energy_above_hull_meV_per_atom": 83, "magnetic_order": "none"}, "notes_on_the_results": {"notes": ["Without the coupling, neither edge is a threefold level that lies clear of the other bands, so no split-off energy is given.", "Spins at the valence edge: the band's two branches lie within 1 meV of each other. Near Γ they have no splitting that is linear in k, or one with a coefficient under 0.05 eV Å. The fit gives about 0.042, which is too small to be resolved here.", "Spins at the conduction edge: the band's two branches lie 7.9 meV apart. The edge lies 0.180 Å⁻¹ from Γ, where time reversal makes them meet, and 18 meV lower than the band there. That is more than the splitting, so the edge has been moved by something else, and no linear coefficient describes it.", "The remaining notes are on the crystal's structure and ground state.", "The crystal's relaxation moved far from the starting structure."]}, "run_times": {"this_property": ["r²SCAN+SOC single point with band energies (24 atoms, 24 k-points, with a search for the band edges over many further k-points): 2.5 min on 16 vCPUs (AMD EPYC)."]}}